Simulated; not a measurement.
{"formula": "AuZn15", "space_group": "P-6m2", "property": "Bader charges", "method": {"name": "r²SCAN, with Bader's analysis of the density", "program": "our DFT code", "known_error": "In our tests on over 100 crystals, our DFT code's and VASP's mean charges of an element differed by 0.01 e in the median, and by about 0.3 e at most, in perchlorates, where our DFT code's match a calculation with all the electrons."}, "notes": ["Sites are numbered by element in the order of the structure's list, and are given only where an element's atoms differ by 0.05 e or more.", "A Bader charge is not an oxidation state: in a salt it's usually smaller, and in an alloy it also counts how the atoms share the space.", "Our own script averages the atoms' charges, and gives any maximum of the density on a bond between two like atoms of a non-metal or metalloid to those atoms.", "Electrons between the atoms, as in an electride, count as an atom's unless the density has a maximum there.", "The values leave out spin–orbit coupling."], "values": {"mean_charges_e": {"Au": -0.89, "Zn": 0.06}, "charges_of_unlike_sites_e": {"Zn1": -0.03, "Zn2": -0.02, "Zn3": 0.17, "Zn4": 0.0, "Zn5": 0.07}, "mean_basin_volumes_Å3": {"Au": 20.4, "Zn": 13.9}}, "structure": {"cell": {"a": 5.431, "c": 8.941}, "sites": [["Au", "1a", 0, 0, 0], ["Zn", "1b", 0, 0, 0.5], ["Zn", "2h", "1/3", "2/3", 0.2539], ["Zn", "3j", 0.4982, 0.5018, 0], ["Zn", "3k", 0.4998, 0.5002, 0.5], ["Zn", "6n", 0.8315, 0.1685, 0.2529]], "relaxed_in": "r²SCAN", "starting_structure": "a calculated one from the Alexandria database"}, "ground_state": {"method": "r²SCAN", "program": "our DFT code", "energy_above_hull_meV_per_atom": 8, "magnetic_order": "none"}, "run_times": {"this_property": ["Our DFT code, r²SCAN single point with Bader charges (16 atoms, 1,152 k-points): 34 s on 16 vCPUs (AMD EPYC)."]}}